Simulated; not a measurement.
{"formula": "CuFeS2", "space_group": "I-42d", "property": "the electronic and static permittivities, Born charges and optical vibrations at Γ", "method": {"name": "the dielectric response, starting from the crystal as relaxed in r²SCAN+D3", "program": "our DFT code", "run_in": "r²SCAN+D3, with PBEsol+U's ε∞", "by_quantity": ["birefringence: PBEsol+U, on the structure from r²SCAN+D3, of the electrons alone, at long wavelengths; in size", "electronic permittivity: PBEsol+U, on the structure from r²SCAN+D3", "refractive index: PBEsol+U, on the structure from r²SCAN+D3, of the electrons alone, at long wavelengths"], "in_general": "Perturbation theory gives the electronic permittivity and, except in most magnets, the Born charges. Where it can't take the ground state's functional, another stands in. Harmonic vibrations give the ions' part. Against measurements, r²SCAN's electronic permittivity was typically 5% off (HSE06's 2%), at worst 31% high or 66% low, and the top frequency 3%. Across 120 crystals, r²SCAN's static permittivity was typically 4% off below 20, and 21% above. Our DFT code gives the electrons' response and force constants. A repeat uses VASP. Our own scripts take slopes where runs give only forces or Berry phases, impose symmetry and sum rules, find the modes, and apply Gonze and Lee's formulas."}, "caution": "Some of these results are doubtful; see the notes after them.", "structure": {"cell": {"a": 5.232, "c": 10.329}, "sites": [["Cu", "4a", 0, 0, 0], ["Fe", "4b", 0, 0, 0.5], ["S", "8d", 0.2544, 0.25, 0.125]], "relaxed_in": "r²SCAN+D3", "starting_structure": "a measured one from the Crystallography Open Database"}, "values": {"electronic_permittivity": "18.09 (in PBEsol+U, on the structure from r²SCAN+D3)", "static_permittivity": 20.9, "refractive_index": "4.253 (in PBEsol+U, on the structure from r²SCAN+D3)", "birefringence": "0.029 (in PBEsol+U, on the structure from r²SCAN+D3)", "lowest_optical_vibration_at_Γ_in_cm⁻¹": "82 (in r²SCAN+D3)", "highest_vibration_at_Γ_without_the_longitudinal_shift_in_cm⁻¹": "371 (in r²SCAN+D3)", "highest_vibration_at_Γ_with_the_longitudinal_shift_in_cm⁻¹": 393}, "notes_on_the_results": {"notes": ["Our DFT code calculated the vibrations at Γ and the Born charges in r²SCAN+D3, from the forces and the Berry phases with atoms moved, for the relaxed crystal, in its magnetic order. Perturbation theory here doesn't take that functional with spin, so the electronic permittivity is PBEsol+U's, on the same structure. HSE06 gave no electronic permittivity. The response to a field didn't converge with the k-points of our usual mesh, and no finer one was run. So PBEsol stood in, with a U of 3.5 eV on Fe. In our tests PBEsol+U's value was 8 to 34% above HSE06's in seven magnets, so it doesn't compare well with another crystal's in HSE06.", "Electronic permittivity ε∞, with the ions held: 18.17 in the plane of a and b and 17.93 along c, with a mean of 18.09. Well below the gap and above the vibrations, the mean gives a refractive index of 4.253, and the birefringence is 0.029, with the lower index for a field along c.", "Born charges in e, as means over directions: Cu +0.61, Fe +3.01, S −1.81 (principal values −3.16, −1.70 and −0.58).", "Static permittivity, with the ions free and the cell held: 20.9 in the plane of a and b and 20.8 along c, with a mean of 20.9. Of the 2.79 that the ions add to the mean, 0.87 comes from the vibration at 332 cm⁻¹ (kinetic energy 62% S and 35% Fe), 0.69 from that at 371 cm⁻¹ (72% S and 27% Fe) and 0.64 from that at 361 cm⁻¹ (68% S and 32% Fe). The lowest vibration that adds 0.1 or more is at 276 cm⁻¹ (74% S and 21% Cu), and adds 0.21. The polar vibrations' mean frequency, weighted by what each adds and taken over inverse squares, is 281 cm⁻¹. That leaves out those under 96 cm⁻¹, which together add only 0.05.", "Optical vibrations at Γ, without the longitudinal shift, in cm⁻¹: 82* (×2), 96*, 98, 108* (×2), 188* (×2), 200, 276*, 280* (×2), 299, 308, 332* (×2), 344, 353, 361* (×2), 371*. Those marked * are infrared-active. The lowest one's kinetic energy is 72% Cu and 20% S, and the highest one's 72% S and 27% Fe. With the field that a long polar wave brings, the highest frequency in any direction is 393 cm⁻¹.", "For comparison, the crystal was relaxed again and calculated wholly in PBEsol, with a U of 3.5 eV on Fe, without dispersion forces. Its volume there is 0.5% larger. That gives a mean electronic permittivity of 18.47 and a static one of 21.1, with the lowest vibration at 80 cm⁻¹."], "on_the_method": {"caveats": ["Our DFT code calculated the vibrations at Γ and the Born charges in r²SCAN+D3, from the forces and the Berry phases with atoms moved, for the relaxed crystal, in its magnetic order. Perturbation theory here doesn't take that functional with spin, so the electronic permittivity is PBEsol+U's, on the same structure. HSE06 gave no electronic permittivity. The response to a field didn't converge with the k-points of our usual mesh, and no finer one was run. So PBEsol stood in, with a U of 3.5 eV on Fe. In our tests PBEsol+U's value was 8 to 34% above HSE06's in seven magnets, so it doesn't compare well with another crystal's in HSE06.", "D3's coefficients change steeply with this crystal's size, which may have given it a false cell, energy, modulus or magnetic order."]}}, "run_times": {"this_calculation": ["Our DFT code, r²SCAN+D3 finite-difference Γ-point phonons with their ground state (8 atoms, 245 k-points, spin-polarised): 6.5 min on 16 vCPUs (Intel Xeon).", "Our DFT code, r²SCAN+D3 single point with Berry-phase polarisation (8 atoms, 7×7×7 k-mesh, spin-polarised): 61 s on 4 vCPUs (AMD EPYC).", "Our DFT code, r²SCAN+D3 single point with Berry-phase polarisation, 7 runs (8 atoms, 7×7×7 k-mesh, spin-polarised): 52 s to 1.8 min each on 16 vCPUs, summing to 8.9 min.", "Our DFT code, HSE06 single point (8 atoms, 75 k-points, spin-polarised): 1.7 min on 16 vCPUs (AMD EPYC).", "Our DFT code, HSE06 DFPT permittivity and Born charges with their ground state (8 atoms, 75 k-points, spin-polarised): 16 min on 32 vCPUs (Intel Xeon).", "Our DFT code, PBEsol+U single point, 4 runs (8 atoms, spin-polarised): from 14 s (75 k-points) to 42 s (256 k-points) on 4 vCPUs, summing to 2.0 min.", "Our DFT code, PBEsol+U single point with band energies, 5 runs (8 atoms, 245 k-points, spin-polarised): from 21 s (bands at 15 k-points) to 49 s (bands at 28 k-points) on 4 vCPUs, summing to 3.0 min.", "Our DFT code, PBEsol+U single point with band energies (8 atoms, 245 k-points, bands at 128 k-points, spin-polarised): 12 s on 16 vCPUs (AMD EPYC).", "Our DFT code, PBEsol+U DFPT permittivity and Born charges with their ground state (8 atoms, 245 k-points, 384-point k-mesh for the field's response in a reduced basis, spin-polarised): 8.3 min on 16 vCPUs (Intel Xeon).", "Our DFT code, PBEsol+U relaxation (8 atoms, 147 k-points, spin-polarised, 5 steps): 85 s on 4 vCPUs (Intel Xeon).", "Our DFT code, PBEsol+U DFPT Γ-point phonons, permittivity and Born charges with their ground state (8 atoms, 245 k-points, 384-point k-mesh for the field's response in a reduced basis, spin-polarised): 9.4 min on 16 vCPUs (Intel Xeon).", "Together these used 18 vCPU-hours."]}}